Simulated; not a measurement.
{"formula": "LiNdOSe", "space_group": "P4/nmm", "property": "band gap", "method": {"name": "HSE06, without phonons or spin–orbit coupling", "program": "our DFT code", "known_error": "In our tests on six semiconductors with 4f electrons in the core, HSE06's gap was narrower than the measured one, mostly an edge of absorption, by 0.35 eV on average and by up to 0.6."}, "notes": ["Real 4f levels can lie within the gap, and absorb light below it.", "The remaining notes are on the crystal's structure and ground state.", "Nd is calculated as trivalent, with its 4f electrons held in the core, so their moment and levels are left out. Its PAW file is pslibrary's, regenerated with an added f projector that was set by agreement with VASP."], "structure": {"origin_choice": 2, "cell": {"a": 4.026, "c": 9.035}, "sites": [["Li", "2a", 0.75, 0.25, 0], ["Nd", "2c", 0.25, 0.25, 0.3689], ["O", "2b", 0.75, 0.25, 0.5], ["Se", "2c", 0.25, 0.25, 0.8271]], "relaxed_in": "r²SCAN", "starting_structure": "a calculated one, made by putting other elements into a structure from the Materials Project or the Crystallography Open Database and relaxing it with the learned potential PET-OMat"}, "values": {"band_gap_eV": 3.57, "gap_type": "direct", "valence_top_at": "Γ", "conduction_bottom_at": "Γ", "least_direct_gap_eV": 3.57}, "ground_state": {"method": "r²SCAN", "program": "our DFT code", "energy_above_hull_meV_per_atom": 0, "band_gap_eV": 3.21, "magnetic_order_without_4f_moments": "none"}, "run_times": {"this_property": ["Our DFT code, HSE06 single point with band energies (8 atoms, 36 k-points, bands at 4 k-points): 23 s on 16 vCPUs (Intel Xeon)."]}}